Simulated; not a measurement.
{"formula": "La3BiSe6", "space_group": "Cmc2_1", "property": "surface energy and band edges", "of": {"face": "(1 1 1)", "terminations": ["La, with Se at 0.45 Å beneath it as cut", "Bi, with Se at 0.41 Å beneath it as cut"]}, "method": {"name": "r²SCAN+rVV10 on a slab", "program": "dft"}, "notes": ["The cut breaks 7.4 La–Se (2.95 to 3.26 Å) and 2.8 Bi–Se (2.84 to 3.27 Å) bonds per nm², for the two new faces together.", "The slab's two sides differ, so its energy and stress are their means, and any pair of numbers is in the order of the terminations.", "The slab is bare and stoichiometric. A learned potential (PET-OMat) chose its cut.", "The values leave out spin–orbit coupling.", "The remaining notes are on the crystal's structure and ground state.", "Without spin–orbit coupling, the gap in r²SCAN+rVV10 of a compound of Pb, Bi or Po can be far wider than the real one, as it is in PbTe and Bi₂Te₃.", "With spin–orbit coupling a gap in r²SCAN+rVV10 is usually too narrow, so it needn't be nearer the real one than the gap without."], "caution": "Some of these results are doubtful; see the notes after them.", "values": {"mean_surface_energy_J_per_m2": null, "ionisation_energy_eV": null, "electron_affinity_eV": null}, "structure": {"cell": {"a": 11.533, "b": 14.451, "c": 7.329}, "sites": [["La", "4a", 0, 0.0972, 0], ["La", "8b", 0.185, 0.3992, 0.0965], ["Bi", "4a", 0, 0.324, 0.6147], ["Se", "4a", 0, 0.2675, 0.2442], ["Se", "4a", 0, 0.4919, 0.855], ["Se", "8b", 0.1645, 0.0303, 0.2957], ["Se", "8b", 0.1686, 0.2369, 0.8104]], "relaxed_in": "r²SCAN+rVV10", "starting_structure": "a calculated one from the Alexandria database", "slab": {"atoms": 60, "thickness_A": 17.1, "surface_cell": {"a": 9.24, "b": 11.8, "gamma": 80.0}}}, "ground_state": {"method": "r²SCAN+rVV10", "program": "dft", "energy_above_hull_meV_per_atom": 58, "magnetic_order": "none"}, "notes_on_the_results": {"notes": ["As cut, the slab has an electric field inside, from a polar cut or from charge that passes between its sides, and it wasn't relaxed. Another termination of this face needn't have one. Such a field tilts a slab's levels, and makes its energy depend on its thickness. So its figures are unreliable, and none is given as a value.", "The remaining notes are on the crystal's structure and ground state.", "The ground state's band edges weren't searched for again with spin–orbit coupling, so its gap with that may be too wide."], "on_the_method": {"known_error": "None applies, since it gives no value."}}, "run_times": {"this_property": ["The learned potential PET-OMat, first guess at the structure, which DFT may not use (20 atoms): 14 s on 4 vCPUs (AMD EPYC).", "The learned potential PET-OMat, screening and relaxations of candidate slabs, 4 runs (at most 128 atoms): from 59 s (1 face) to 8.3 min (13 faces) on 16 vCPUs (AMD EPYC), summing to 14 min.", "r²SCAN+rVV10 relaxation in a fixed cell, 8 runs (cell with vacuum): from 61 s (60 atoms, 6 k-points, 4 steps) to 2.9 min (60 atoms, 6 k-points, 7 steps) on 16 vCPUs (Intel Xeon), summing to 16 min.", "r²SCAN+rVV10 single point, 22 runs: from 16 s (40 atoms, 4 k-points, cell with vacuum) to 19 min (120 atoms, 15 k-points, cell with vacuum) on 16 vCPUs (Intel Xeon), summing to 56 min.", "r²SCAN+rVV10 single point, 4 runs (20 atoms): from 38 s (3×3×3 k-mesh) to 69 s (30 k-points) on 4 vCPUs (Intel Xeon), summing to 3.4 min.", "r²SCAN+rVV10 single point (120 atoms, 15 k-points, cell with vacuum): 12 min on 32 vCPUs (Intel Xeon).", "r²SCAN+rVV10 single point with band energies, 4 runs (60 atoms, cell with vacuum): from 3.0 min (9 k-points, bands at 14 k-points) to 5.4 min (12 k-points, bands at 14 k-points) on 16 vCPUs (Intel Xeon), summing to 18 min.", "r²SCAN+rVV10 single point with band energies, 2 runs (20 atoms, bands at 1 k-point): 36 s (16 k-points) and 45 s (3×3×3 k-mesh) on 4 vCPUs (Intel Xeon).", "HSE06 single point with band energies (20 atoms, 16 k-points, bands at 3 k-points): 37 s on 32 vCPUs (AMD EPYC).", "HSE06 single point, 4 runs (40 atoms, cell with vacuum): from 2.4 min (4 k-points) to 9.1 min (6 k-points) on 16 vCPUs (Intel Xeon), summing to 18 min.", "Together these used 40 vCPU-hours.", "These runs were for 8 cuts of its faces together."]}}